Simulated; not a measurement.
{"formula": "As2O3", "space_group": "P2_1/c", "property": "relaxed structure and ground state", "method": {"name": "RPBE", "program": "dft", "in_general": "The crystal is relaxed with density functional theory in a plane-wave PAW code, using RPBE, a GGA functional, with spin. DFT starts from a learned potential's guess (PET-MAD or PET-OMat) where that lies near the starting structure, and from the starting structure too where the guess goes far. A few collinear magnetic orders are tried wherever a moment survives, and the relaxation keeps the starting symmetry unless such an order lowers it. All this is at 0 K, for perfectly ordered crystals, without zero-point energy, spin–orbit coupling, a Hubbard U or long-range dispersion forces."}, "caution": "Some of these results are doubtful; see the notes after them.", "structure": {"cell": {"a": 4.823, "b": 16.298, "c": 7.586, "beta": 126.84}, "sites": [["As", "4e", 0.1117, 0.1717, 0.1035], ["As", "4e", 0.2778, 0.1301, 0.7483], ["O", "4e", -0.0014, 0.6381, 0.6626], ["O", "4e", 0.1317, 0.2178, 0.5654], ["O", "4e", 0.3342, 0.6662, 0.488]], "relaxed_in": "RPBE", "starting_structure": "a measured one from the Crystallography Open Database", "before_relaxation": {"space_group": "P2_1/c", "cell": {"a": 4.53, "b": 12.99, "c": 6.698, "beta": 128.56}, "sites": [["As", "4e", 0.1459, 0.1496, 0.1416], ["As", "4e", 0.2846, 0.1017, 0.7423], ["O", "4e", 0.01, 0.6025, 0.6613], ["O", "4e", 0.1271, 0.219, 0.5647], ["O", "4e", 0.3156, 0.6381, 0.4608]]}}, "values": {"volume_Å3_per_atom": 23.86, "density_g_per_cm3": 2.75, "formation_energy_eV_per_atom": -1.09, "band_gap_eV": 4.28, "least_direct_gap_eV": 4.37, "magnetic_order": "none"}, "measured": ["Measured at an unlisted temperature: a = 4.530 Å, b = 12.990 Å, c = 6.698 Å and β = 128.56° (Pertlik, Monatshefte für Chemie - Chemical Monthly, 1978; COD 9009693). The relaxed volume is 54.8% larger. In the measured cell, the relaxed fractional coordinates put every atom within 0.47 Å of its measured place."], "notes_on_the_results": {"notes": ["Relaxed As₂O₃: space group P2_1/c, 20 atoms in the primitive cell, 23.86 Å³ per atom, 2.75 g/cm³", "Neighbours: As1 has 3 O (1 at 1.82 and 2 at 1.84 Å) [AsO₃ trigonal pyramid]. As2 has 3 O (1 at 1.81, 1 at 1.82 and 1 at 1.83 Å) [AsO₃ trigonal pyramid]. O1 has 2 As at 1.82 and 1.84 Å (129° apart). O2 has 2 As at 1.81 and 1.84 Å (133° apart). O3 has 2 As at 1.82 and 1.83 Å (129° apart).", "The strongest bonds, judged by their lengths, form layers, and the shortest contact between those is As–O at 5.11 Å.", "DFT ends in this structure from a learned potential's guess, which lay near the starting structure.", "Formation energy: −1.090 eV per atom, from grey As (space group R-3m) and O₂ molecules.", "Magnetism: no moments survive from a start with parallel spins.", "Band gap (RPBE): 4.28 eV, indirect, from Γ to a point near k = (0.22, 0, −0.59). The least direct gap is 4.37 eV, at a point near k = (0.18, 0, −0.54). Here k is in the reciprocal axes of the conventional cell."], "on_the_method": {"caveats": ["Its layers, chains or molecules are all but unbound in this functional, so its volume probably depends on where the relaxation stopped."]}}, "run_times": {"this_calculation": ["RPBE single point (20 atoms, 30 k-points, spin-polarised): 23 s on 4 vCPUs (AMD EPYC).", "RPBE relaxation, unconverged (20 atoms, 30 k-points, 30 steps): 5.1 min on 4 vCPUs (AMD EPYC).", "RPBE relaxation (20 atoms, 20 k-points, 2 steps): 15 s on 4 vCPUs (AMD EPYC).", "RPBE relaxation (20 atoms, 84 k-points, 2 steps): 19 s on 16 vCPUs (AMD EPYC).", "RPBE single point with band energies, 2 runs (20 atoms, 20 k-points): 13 s (bands at 59 k-points) and 13 s (bands at 39 k-points) on 16 vCPUs (AMD EPYC).", "RPBE single point with band energies (20 atoms, 20 k-points, bands at 25 k-points): 18 s on 4 vCPUs (AMD EPYC).", "Together these used 36 vCPU-minutes."]}}